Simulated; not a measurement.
{"formula": "MnV2Te6", "space_group": "C2/m", "property": "electric field gradients and quadrupole couplings", "method": {"name": "r²SCAN+rVV10", "program": "dft", "known_error": "In our tests on 74 crystals, none a known magnet or with a U, 83 quadrupole couplings lay typically 10% from the measured ones, but small ones can be far off, and in four salts with nearly degenerate d orbitals Fe's Mössbauer splittings were mostly 1.6 to 3 times too large."}, "notes": ["The gradients are for atoms at rest. Vzz is the tensor's principal value of largest size. A coupling is the size of eQVzz/h, for the isotope's tabulated quadrupole moment Q (Stone, IAEA, INDC(NDS)-0833, 2021). A site's number counts its element's sites in the structure's order.", "Spin–orbit coupling is left out, which can move the gradients at and beside Te. In our tests it moved some heavy elements' by next to nothing, and Bi's in Bi₂Se₃ by over half.", "The gradients are those of the magnetic state, whose order, uneven filling of the orbitals or slight distortion can give a site a gradient or an asymmetry that the structure's symmetry forbids. Where it makes a site's atoms differ, the largest is given. An NQR line leaves out the hyperfine field of that order, which would split it.", "The remaining notes are on the crystal's structure and ground state.", "r²SCAN+rVV10 can give a metal moments that are too large, or that the real one lacks, and can choose the wrong order."], "caution": "Some of these results are doubtful; see the notes after them.", "values": {"sites": {"Mn": {"Vzz_1e21_V_per_m2": -1.26, "asymmetry": 0.43, "isotope": "55Mn", "quadrupole_coupling_size_MHz": 10.1, "highest_NQR_line_MHz": 2.92}, "V": {"Vzz_1e21_V_per_m2": 2.94, "asymmetry": 0.64, "Vzz_axis": "along b", "isotope": "51V", "quadrupole_coupling_size_MHz": 3.69, "highest_NQR_line_MHz": 0.758}, "Te1": {"Vzz_1e21_V_per_m2": -13.9, "asymmetry": 0.92}, "Te2": {"Vzz_1e21_V_per_m2": -12.0, "asymmetry": 0.05}, "Te3": {"Vzz_1e21_V_per_m2": -12.2, "asymmetry": 0.49}}}, "structure": {"cell": {"a": 14.327, "b": 3.721, "c": 9.123, "beta": 104.57}, "sites": [["Mn", "2a", 0, 0, 0], ["V", "4i", 0.3194, 0, 0.6425], ["Te", "4i", 0.0363, 0, 0.3053], ["Te", "4i", 0.317, 0, 0.3495], ["Te", "4i", 0.3614, 0, 0.9569]], "relaxed_in": "r²SCAN+rVV10", "starting_structure": "a calculated one from the Open Quantum Materials Database"}, "ground_state": {"method": "r²SCAN+rVV10", "program": "dft", "energy_above_hull_meV_per_atom": 53, "magnetic_order": "antiferromagnetic", "kind_of_order_is_decided_in_this_method": false}, "notes_on_the_results": {"notes": ["By Löwdin's projections, V's d orbitals hold 3.87 electrons, and dxy + dx²−y² − (dxz + dyz)/2 − dz² is +0.13, with z along the axis of Vzz. These counts move charge from anions to cations, so they compare only between sites with like neighbours, and to about 0.03 electron. A positive imbalance makes Vzz more positive, but uneven p orbitals, which aren't counted, often outweigh it.", "At Mn, Te1, Te2 and Te3, a coarser mesh of k-points may change the gradient by up to a quarter, or by 0.04 × 10²¹ V/m² where it is small.", "Where the asymmetry is near 1, Vzz's sign and axis say little.", "The remaining notes are on the crystal's structure and ground state.", "The crystal's relaxation moved far from the starting structure.", "The magnetic order is undecided, since the lowest states are too close to rank with confidence."]}, "run_times": {"this_property": ["r²SCAN+rVV10 single point with electric field gradients, 2 runs (18 atoms, spin-polarised): 61 s (225 k-points) and 3.0 min (432 k-points) on 16 vCPUs (AMD EPYC).", "r²SCAN+rVV10 single point (18 atoms, 216 k-points, spin-polarised): 87 s on 16 vCPUs (AMD EPYC).", "Together these used 87 vCPU-minutes."]}}